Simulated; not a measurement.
{"formula": "Y4MgAg2Au", "space_group": "R-3m", "property": "optical response and colour of a metal", "method": {"name": "r²SCAN", "program": "dft", "known_error": "In our tests on 21 metals, its reflectance near 633 nm missed the measured one by 4 percentage points in the median, but by 19 to 28 in copper, TiN and AuAl₂, and in an earlier test by 38 in VN."}, "notes": ["The spectrum is that of independent particles, without local fields or spin–orbit coupling. The free electrons' damping isn't calculated, but taken as 0.1 eV. The transitions between bands are smeared by 0.1 eV, and their lifetimes, which would smooth peaks and dips, are left out.", "A reflectance is a flat surface's at normal incidence, and the colour is that of its mirror reflection in daylight. They and ε are means over polarisations. The film is free-standing and has that mean ε, and the sunlight is AM1.5G. The sphere is far smaller than the wavelength, and a value for a range is a mean over photon energy.", "r²SCAN puts the filled d bands of Ag too high, so any transitions from them begin too low, in a true metal by some tenths of an eV.", "The lowest plasmon is taken as the first energy at which ε₁ rises through zero with an ε₂ under 2, or under 5 if that zero is sharp. The strongest peak of energy loss can lie far higher. Over 8 eV ε₁ often grazes zero, so the plasmon can be many eV wide, and another zero could have counted. Its energy hasn't been tested against measurement."], "structure": {"cell": {"a": 5.156, "c": 25.473}, "sites": [["Y", "6c", 0, 0, 0.1302], ["Y", "6c", 0, 0, 0.3821], ["Mg", "3a", 0, 0, 0], ["Ag", "6c", 0, 0, 0.2611], ["Au", "3b", 0, 0, 0.5]], "relaxed_in": "r²SCAN", "starting_structure": "a calculated one from the Alexandria database"}, "values": {"unscreened_plasma_energy_of_free_electrons_eV": 3.68, "least_unscreened_plasma_energy_over_polarisations_eV": 3.38, "polarisation_of_plasmon_and_onset": "across c", "lowest_plasmon_eV": 11.36, "interband_onset_eV": null, "reflectance_percent": {"450 nm": 43, "550 nm": 46, "633 nm": 49, "650 nm": 50}, "permittivity_at_633_nm": {"ε1": -2.4, "ε2": 11}, "interband_ε2": {"0.5 eV": 59, "0.75 eV": 47, "1 eV": 29, "1.25 eV": 17, "1.5 eV": 12, "2 eV": 11, "3 eV": 7.9, "5 eV": 5.3}, "plasmonic_quality_−ε1/ε2_at_633_nm": 0.22, "colour_CIELAB": {"L*": 74, "a*": 1, "b*": 4, "C*": 4}, "sunlight_absorbed_by_an_opaque_piece_percent": 42, "daylight_through_a_10_nm_film_percent": 39, "width_of_hyperbolic_range_eV": 0.0, "absorption_of_a_small_sphere_in_water_um2_per_um3": {"400 to 700 nm": 26, "700 to 1350 nm": 8.2}, "mean_interband_ε2_from_800_to_2500_nm": 31}, "ground_state": {"method": "r²SCAN", "program": "dft", "energy_above_hull_meV_per_atom": 32, "magnetic_order": "none"}, "notes_on_the_results": {"notes": ["The free electrons' plasma energy is 3.68 eV (3.8 across c and 3.4 along c). The plasmon is given for light polarised across c, where the crystal conducts best. That polarisation's ε₁ first rises through zero at 3.14 eV, but with an ε₂ of 6.9 that is too damped to count as a plasmon. The lowest zero that is sharp, or has little loss, is the plasmon at 11.36 eV.", "Up to 8 eV, the mean ε₂ of the transitions between bands has a local peak of 6.3 at 5.8 eV. For light polarised across c, the ε₂ of the transitions between bands is already over 1 at 0.3 eV, the lowest energy that is looked at, so no onset is given. A clear window, in which it stays under 1 just above the plasmon, is looked for only where the plasmon lies under 5 eV.", "Between 0.5 and 5 eV, a small sphere of it in water absorbs with its most prominent peak at 4.40 eV, where its cross-section for each volume is 66 μm² per μm³ and ε is −0.49 + 4.3i. The sphere's plasmon needs ε₁ near −3.5 and a small ε₂.", "From 3.14 eV to 3.62 eV, ε₁ is negative for one polarisation and positive for another, and that is the widest of several such stretches. But to count as hyperbolic it has to be larger in size than ε₂ in both, and no such range is 0.05 eV wide. Within that stretch it comes nearest at 3.49 eV, where ε is 0.89 + 6.8i across c and −0.74 + 5.7i along c."]}, "run_times": {"this_property": ["r²SCAN single point with independent-particle optics (8 atoms, 338 k-points, 169-point k-mesh for the optics, 132 bands, k·p interpolation between the k-points): 63 s on 4 vCPUs (AMD EPYC)."]}}